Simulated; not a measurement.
{"formula": "CsEr2Cu3Se5", "space_group": "Cmcm", "property": "band gap", "method": {"name": "HSE06, without phonons or spin–orbit coupling", "program": "our DFT code", "known_error": "In our tests on 80 compounds of Cu or Ag, HSE06 missed the measured gap by 0.35 eV on average, and was usually too narrow."}, "notes": ["Real 4f levels can lie within the gap, and absorb light below it.", "Coordinates of k are in the reciprocal axes of the conventional cell.", "The remaining notes are on the crystal's structure and ground state.", "Er is calculated as trivalent, with its 4f electrons held in the core, so their moment and levels are left out. Its PAW file is pslibrary's, regenerated with an added f projector that was set by agreement with VASP."], "values": {"band_gap_eV": 2.13, "gap_type": "indirect", "valence_top_at": "Γ", "conduction_bottom_at": "zone-boundary point k = (0, 1, 0)", "least_direct_gap_eV": 2.23, "least_direct_gap_at": "zone-boundary point k = (0, 1, 0)"}, "structure": {"cell": {"a": 4.09, "b": 14.577, "c": 17.254}, "sites": [["Cs", "4c", 0, 0.0609, 0.25], ["Er", "8f", 0, 0.1932, 0.5919], ["Cu", "4c", 0, 0.344, 0.25], ["Cu", "8f", 0, 0.4184, 0.5316], ["Se", "4c", 0, 0.7628, 0.25], ["Se", "8f", 0, 0.1683, 0.0689], ["Se", "8f", 0, 0.4372, 0.1121]], "relaxed_in": "r²SCAN", "starting_structure": "a measured one from the Crystallography Open Database"}, "ground_state": {"method": "r²SCAN", "program": "our DFT code", "energy_above_hull_meV_per_atom": 6, "band_gap_eV": 1.52, "magnetic_order_without_4f_moments": "none"}, "run_times": {"this_property": ["Our DFT code, HSE06 single point with band energies (22 atoms, 20 k-points, bands at 4 k-points): 8.2 min on 16 vCPUs (AMD EPYC)."]}}